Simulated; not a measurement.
{"formula": "Pa4AmO10", "space_group": "R-3m", "property": "orbital make-up of the electronic states", "method": {"name": "r²SCAN, with Löwdin's projections of the states", "program": "our DFT code", "known_error": "In our tests on 61 crystals, our DFT code and VASP agreed within 0.05 eV on a centre and 1 point on a share nine times in ten, but another choice of orbitals often changes a share by 10 to 60% of itself, and typically moves a centre by 0.1 eV, or by 0.3 for an early metal's d and 0.7 for a metal's p."}, "notes": ["Our DFT code projects the states on free atoms' orbitals, made orthogonal by Löwdin's method, and our own script averages over energy, so counts and shares are approximate.", "A shell's centre is the mean energy of the middle 80% of its filled states, over all its element's atoms, and its marks are the means around their 10% and 90% points. Its count includes its share of the bonds, so a formally empty shell has one too.", "What a shell has below the lowest energy that is counted, as in the 2s bands of N, O and F, is left out, so its count can be short.", "Energies are from the Fermi level, and states are counted down to −12 eV. A shell may have gaps between its marks, so its centre is a mean and needn't be a level. Weight in a distant band can pull a mark far out, and the centre too.", "In reality the 5f states of Pa and Am are much changed by spin–orbit coupling and by correlation, which are left out, so their figures are only a rough guide.", "Densities of states are of both spins, and are converged to about 5%, except beside narrow peaks and in dips. Those at the Fermi level are averaged over about 0.1 eV, so beside a steep edge they take in its tail.", "The rest of the states lies in shells that aren't named, such as most elements' outer s, or in no orbital, as between the atoms. Most metals' empty p shells aren't projected on, so their neighbours' counts and shares take in part of that weight.", "The d shells of Pa and Am are wide enough to take in part of the neighbours' states, so their weight in the filled states and at the Fermi level can be too high.", "The remaining notes are on the crystal's structure and ground state.", "Nearly all the compounds of Am from which the hull is built are copies of like elements' compounds, so a missing competing phase is likelier than usual.", "Few compounds of Pa have been made, so a missing competing phase is likelier than usual.", "A partly filled 5f shell has several states in r²SCAN, and a calculation can end in one that is up to 0.1 eV per atom above the lowest, with another gap and another ranking of the magnetic orders. In our tests against measurement, r²SCAN bound trivalent americium too weakly, by about 0.8 eV for each Am atom, and tetravalent by 0.4. So it can make americium divalent where it really isn't.", "r²SCAN can give a metal moments that are too large, or that the real one lacks, and can choose the wrong order."], "caution": "The crystal's structure or ground state is in some doubt; see the notes after the results.", "structure": {"cell": {"a": 3.876, "c": 47.001}, "sites": [["Pa", "6c", 0, 0, 0.2002], ["Pa", "6c", 0, 0, 0.3996], ["Am", "3a", 0, 0, 0], ["O", "6c", 0, 0, 0.0535], ["O", "6c", 0, 0, 0.1503], ["O", "6c", 0, 0, 0.2496], ["O", "6c", 0, 0, 0.354], ["O", "6c", 0, 0, 0.4507]], "relaxed_in": "r²SCAN", "starting_structure": "a guess, made by putting other elements into another crystal's structure, with its cell estimated from like compounds, by learned potentials and a fit to DFT's volumes"}, "values": {"filled_shells": {"Pa 6d": {"electrons_per_atom": 1.4, "centre_eV": -6.95, "lower_mark_eV": -8.0, "upper_mark_eV": -4.7}, "Pa 5f": {"electrons_per_atom": 1.6, "centre_eV": -3.57, "lower_mark_eV": -6.7, "upper_mark_eV": -0.1}, "Am 6d": {"electrons_per_atom": 1.1, "centre_eV": -5.86, "lower_mark_eV": -7.2, "upper_mark_eV": -4.4}, "Am 5f": {"electrons_per_atom": 6.4, "centre_eV": -1.21, "lower_mark_eV": -2.7, "upper_mark_eV": -0.7}, "O 2p": {"electrons_per_atom": 4.6, "centre_eV": -5.89, "lower_mark_eV": -7.6, "upper_mark_eV": -4.5}}, "states_at_the_fermi_level_per_eV_per_atom": 0.5, "mean_states_per_eV_per_atom_in_ranges_from_the_fermi_level": {"−1.5 to 0 eV": 0.37, "−0.3 to 0 eV": 0.48, "0 to 0.3 eV": 1.16, "0 to 1.5 eV": 2.01}, "shares_at_the_fermi_level_percent": {"Pa 5f": 67, "Am 5f": 22, "Pa 6d": 5, "O 2p": 4, "Am 6d": 1, "the rest": 1}, "states_at_the_fermi_level_per_eV_per_atom_of_its_element": {"Pa 6d": 0.088, "Pa 5f": 1.25, "Am 6d": 0.038, "Am 5f": 1.64, "O 2p": 0.031}}, "ground_state": {"method": "r²SCAN", "program": "our DFT code", "energy_above_hull_meV_per_atom": 21, "magnetic_order": "ferrimagnetic", "kind_of_order_is_decided_in_this_method": false}, "notes_on_the_results": {"notes": ["Within 1.5 eV of the Fermi level the density of states, per eV and atom and averaged over about 0.1 eV, is highest (2.77) at +0.95 eV. It stays above half of that from +0.18 to +1.48 eV. Within 1.5 eV of the Fermi level it is lowest (0.096) at −0.55 eV.", "The remaining notes are on the crystal's structure and ground state.", "The crystal lies 21 meV per atom above another structure of this formula, one built by analogy in space group I4/m.", "The ground state's moments on protactinium and americium are the spins alone, without the orbital moments that spin–orbit coupling brings. The real moments on protactinium and americium, and their order, may be quite different, or they may vanish.", "The magnetic order is undecided, since the lowest states are too close to rank with confidence.", "r²SCAN puts the filled 5f levels of protactinium and americium too high and the empty ones too low, which can close a gap, and then makes its magnetic order unreliable. Such salts are usually insulators, so the real crystal may well have a gap.", "Spin–orbit coupling takes the ground state's density of states at the Fermi level from 0.50 to 0.78 per eV per atom. So large a change may come from a sharp peak, and is then unreliable."]}, "run_times": {"this_property": ["Our DFT code, r²SCAN single point with density of states (15 atoms, 11×11×11 k-mesh, 20×20×20 k-mesh for the density of states, spin-polarised): 4.3 min on 16 vCPUs (Intel Xeon)."]}}